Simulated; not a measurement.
{"formula": "Mn2VGa", "space_group": "Fm-3m", "property": "phonon-limited electrical resistivity", "method": {"name": "An attempt at harmonic phonons and their coupling to each spin's electrons by linear response in PBEsol, without spin–orbit coupling, and then at the Boltzmann equation with the spins held as they came out, whose result our own script scales to the converged plasma energies", "program": "dft"}, "notes": ["Magnons and disorder of the spins are left out. They add to the resistivity and mix the two spins' currents, the more so the nearer the ordering temperature is, which isn't calculated here.", "These numbers are for spins that are held in order, which can itself make directions differ. If the real crystal orders only below 300 K, or not at all, then at 300 K its current isn't polarised, and any disordered moments may scatter more than the phonons do.", "It's in PBEsol since the DFT code's linear response in r²SCAN doesn't take magnets.", "The remaining notes are on the crystal's structure and ground state.", "r²SCAN can give a metal moments that are too large, or that the real one lacks, and can choose the wrong order.", "r²SCAN's large moments on Mn made several metals' volumes over 5% too large in our tests."], "caution": "Some of these results are doubtful; see the notes after them.", "values": {"resistivity_300K_microohm_cm": null}, "structure": {"cell": {"a": 6.052}, "sites": [["Mn", "8c", 0.25, 0.25, 0.25], ["V", "4a", 0, 0, 0], ["Ga", "4b", 0.5, 0.5, 0.5]], "relaxed_in": "r²SCAN", "starting_structure": "a calculated one from the Materials Project"}, "measured": ["The measured Curie temperature is 783 K, on a polycrystal (Ramesh Kumar et al., Journal of Magnetism and Magnetic Materials, 2008)."], "ground_state": {"method": "r²SCAN", "program": "dft", "energy_above_hull_meV_per_atom": 0, "magnetic_order": "ferrimagnetic"}, "notes_on_the_results": {"notes": ["No value is given. PBEsol loses or turns 63% of its moments, so the response would be of another state than the ground state's. Either state may be the real one.", "The run's numbers follow all the same. They may be far off.", "The DFT code relaxed the crystal again in PBEsol, starting from the ground state's magnetic order, where its volume is 15.0% smaller. The moments within its atoms' spheres are 64% below the ground state's, and its net moment is 1.94 μB per formula unit, against the ground state's 4.44. Linear response gave its harmonic phonons and their coupling to each spin's electrons, on a mesh that stands for a supercell 12 Å wide.", "With the spins held as they came out, the Boltzmann equation gives a perfect crystal 19.5 μΩ cm from phonons at 300 K. The mean free path, weighted by the current, is 45.4 nm.", "Carriers, in PBEsol: those of the majority spin have a plasma energy of 1.11 eV and 0.039 states per eV per atom, with λ = 0.031 and λ_tr = 0.030. Those of the minority have a plasma energy of 2.91 eV and 0.79 states per eV per atom, with λ = 0.60 and λ_tr = 0.63. λ_tr counts each collision by how much it turns the current.", "By Ziman's formula, each spin's conductivity goes as its plasma energy squared over λ_tr. If only phonons scatter, and no collision flips a spin, the current's spin polarisation is then +51%.", "One spin has only small pockets, whose carriers have few states of that spin to scatter to. By Ziman's formula they carry 76% of the current and give nearly all of the mean free path, and the other spin's own path is 1.53 nm. Such pockets depend much on the functional, and collisions that flip a spin would shorten their carriers' paths most. The resistivity rests on them too, and may be far too low. So the mean free path and the polarisation aren't among the values.", "By Drude's formula, the resistivity is scaled from the plasma energies on the Fermi surface's mesh to the converged ones. On half as many points along each axis of that mesh, it differs by 3%. For any spin that carries much of the current, the full mesh's density of states is within 3% of the converged one. The phonons' own mesh wasn't refined. The phonons were calculated directly at none of the wavevectors that would double the primitive cell, so an instability there could be missed."], "on_the_method": {"known_error": "It leaves out magnons and disorder of the spins, and in our tests it gave 0.24 to 0.79 times the measured resistivities of seven magnets that are ordered at 300 K, and Fe's current a polarisation of 21%, against 77% measured in a film (arXiv:2412.20531). Those runs had passed the checks that this one failed."}}, "run_times": {"this_property": ["PBEsol single point (4 atoms, 6×6×6 k-mesh, spin-polarised): 6 s on 4 vCPUs (AMD EPYC).", "PBEsol relaxation, 2 runs (4 atoms, spin-polarised): 11 s (9×9×9 k-mesh, 6 steps) and 17 s (16×16×16 k-mesh, 4 steps) on 4 vCPUs (AMD EPYC).", "PBEsol DFPT electron–phonon coupling with its ground state and Boltzmann resistivity (4 atoms, 9×9×9 k-mesh, 3×3×3 q-mesh, 24×24×24 fine k- and q-mesh, spin-polarised): 8.2 min on 16 vCPUs (AMD EPYC).", "Together these used 2.2 vCPU-hours."]}}